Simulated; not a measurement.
{"formula": "TlNpGeO5", "space_group": "C2/c", "property": "band gap", "method": {"name": "HSE06, without phonons or spin–orbit coupling", "program": "dft", "known_error": "We have no test on such magnets, and in our tests on four magnetic dioxides of actinides HSE06 missed the measured gap by 0.3 eV on average."}, "notes": ["Whether the gap is direct is judged in the zone of the magnetic cell, which is twice as large as the crystal's primitive cell and folds its bands.", "Spin–orbit coupling, which is left out, may narrow this gap.", "In our tests on 202 insulators with thallium, it took 0.15 eV off the gap in the median, and up to 1.0.", "HSE06 with spin–orbit coupling isn't set up here for magnets.", "The remaining notes are on the crystal's structure and ground state.", "A partly filled 5f shell has several states in r²SCAN, and a calculation can end in one that is up to 0.1 eV per atom above the lowest, with another gap and another ranking of the magnetic orders.", "The ground state's moments on neptunium are the spins alone, without the orbital moments that spin–orbit coupling brings. The real moments on neptunium, and their order, may be quite different, or they may vanish.", "r²SCAN puts the filled 5f levels of neptunium too high and the empty ones too low, so the real gap may be much wider than r²SCAN's, as it was by 1.5 to 2 eV in our tests of three dioxides.", "The ground state's band edges weren't searched for again with spin–orbit coupling, so its gap with that may be too wide. The ground state's two gaps alone don't show whether spin–orbit coupling has inverted the bands.", "r²SCAN can choose the wrong magnetic order, or give one to a crystal that really has none."], "structure": {"cell": {"a": 7.375, "b": 9.851, "c": 7.943, "beta": 115.68}, "sites": [["Tl", "4e", 0, 0.333, 0.25], ["Np", "4a", 0, 0, 0], ["Ge", "4e", 0, 0.6899, 0.25], ["O", "4e", 0, 0.0608, 0.25], ["O", "8f", 0.0832, 0.206, 0.6162], ["O", "8f", 0.1976, 0.4182, 0.895]], "relaxed_in": "r²SCAN", "starting_structure": "a calculated one from the Alexandria database"}, "values": {"band_gap_eV": 2.56, "gap_type": "direct", "least_direct_gap_eV": 2.56, "band_gap_with_spin_orbit_eV": null}, "ground_state": {"method": "r²SCAN", "program": "dft", "energy_above_hull_meV_per_atom": 62, "band_gap_eV": 1.12, "band_gap_with_spin_orbit_eV": 0.8, "magnetic_order": "antiferromagnetic"}, "run_times": {"this_property": ["HSE06 single point with band energies, 2 runs (32 atoms, 18 k-points, bands at 8 k-points, spin-polarised): 23 to 32 min each on 32 vCPUs (Intel Xeon).", "PBEsol+U single point, 2 runs (32 atoms, 6 k-points, spin-polarised): 36 s to 2.4 min each on 4 vCPUs (Intel Xeon).", "PBEsol+U search for the lowest filling of the orbitals (32 atoms, 6 k-points, spin-polarised, light settings): 4.0 min on 4 vCPUs (Intel Xeon).", "Together these used 30 vCPU-hours."]}}